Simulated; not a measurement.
{"series": "A molecule breaks one of a surface atom's bonds (the proton's relay: none; the surface: Si(100)-(2×1), with one Cl on each dimer atom; the site: 1; the bond: to *Si (a back bond); the atom's end groups: Cl; the atom's bonds to the solid: 3)", "what_changes": "the etchant", "about": "These values are gathered from the members' own records, and the series may have further members that aren't given here. A pair of members is compared in the methods that have both. The methods disagree on it if two put it in opposite orders, each by more than any stated margin, and it's otherwise too close to tell if one is within that margin. Signs are counted likewise. A percentage is null where the mean size is within the margin. Agreement between methods doesn't show that they're right.", "quantities": [{"quantity": "the adsorption energy, in eV", "methods_and_checks": [{"for": ["Cl₂"], "about": "Plane-wave PAW DFT on slabs in the DFT code, with no zero-point terms. A learned potential proposed the structures, r²SCAN+rVV10 converged them, and any other method is a single point on those. Where 17 saddles from the same search were set against experiments, mostly for small molecules on silicon and metals, r²SCAN+rVV10's energy from the gas was off by 0.38 eV on average (70% of their mean size), and too low in 16. Against seven measured activation energies of eliminations from silanes, halodisilanes and germanes in the gas, r²SCAN+rVV10 with zero-point terms was off by 0.18 eV on average (8%), and missed our mark on the changes between like reactions (0.28 eV off, or about 100% of their mean size). On those molecules ωB97M-V (7%) and CCSD(T) (5%) met our marks. The highest step of one atom's removal didn't predict the measured activation energies of eight whole etches of Si and SiO₂, and missed our mark. Three of those, all by halogens or their atoms, had a stage for which no path to a stable product was found, and the other five were off by 0.8 eV on average (about 80%). RPBE has no dispersion term, so can put a state that dispersion binds, as it does a large adsorbed molecule, far too high. The methods' agreement is therefore also counted without it."}, {"for": ["HCl"], "about": "Plane-wave PAW DFT on slabs in the DFT code, with no zero-point terms. A learned potential proposed the structures, r²SCAN+rVV10 converged them, and any other method is a single point on those. Where 17 saddles from the same search were set against experiments, mostly for small molecules on silicon and metals, r²SCAN+rVV10's energy from the gas was off by 0.38 eV on average (70% of their mean size), and too low in 16. Against seven measured activation energies of eliminations from silanes, halodisilanes and germanes in the gas, r²SCAN+rVV10 with zero-point terms was off by 0.18 eV on average (8%), and missed our mark on the changes between like reactions (0.28 eV off, or about 100% of their mean size). On those molecules ωB97M-V (7%) and CCSD(T) (5%) met our marks. The highest step of one atom's removal didn't predict the measured activation energies of eight whole etches of Si and SiO₂, and missed our mark. Three of those, all by halogens or their atoms, had a stage for which no path to a stable product was found, and the other five were off by 0.8 eV on average (about 80%). RPBE has no dispersion term, so can put a state that dispersion binds, as it does a large adsorbed molecule, far too high. The methods' agreement is therefore also counted without it. A value “on a cluster” is a hybrid's on the slab, corrected to the named method on a cluster that is cut from it, and so isn't independent of that hybrid's."}], "members": [{"member": "Cl₂", "note": "Its own record lists a doubt. A search for the etchant's first reaction there has a record of its own.", "r²SCAN+rVV10": -0.18, "HSE06-D3(BJ)": -0.19, "rev-vdW-DF2": -0.16, "RPBE": 0.12, "ωB97M-V": -0.17}, {"member": "HCl", "r²SCAN+rVV10": -0.16, "CCSD(T) on a cluster": -0.15, "HSE06-D3(BJ)": -0.16, "rev-vdW-DF2": -0.14, "RPBE": 0.07, "ωB97M-V": -0.16}], "agreement": {"margin": 0.03, "all methods but RPBE and CCSD(T) on a cluster": {"on_each_member's_sign": {"agree": 2, "disagree": 0}, "on_each_pair's_order": {"agree": 0, "disagree": 0, "too_close_to_tell": 1}}, "all methods": {"on_each_member's_sign": {"agree": 0, "disagree": 2}, "on_each_pair's_order": {"agree": 0, "disagree": 0, "too_close_to_tell": 1}}, "HSE06-D3(BJ) against r²SCAN+rVV10": {"on_each_member's_sign": {"agree": 2, "disagree": 0}, "on_each_pair's_order": {"agree": 0, "disagree": 0, "too_close_to_tell": 1}, "mean_difference": -0.005, "mean_absolute_difference_as_percent_of_the_mean_size": 2.9, "mean_absolute_difference_in_changes_between_members_as_percent_of_their_mean_size": null}, "rev-vdW-DF2 against r²SCAN+rVV10": {"on_each_member's_sign": {"agree": 2, "disagree": 0}, "on_each_pair's_order": {"agree": 0, "disagree": 0, "too_close_to_tell": 1}, "mean_difference": 0.02, "mean_absolute_difference_as_percent_of_the_mean_size": 11.8, "mean_absolute_difference_in_changes_between_members_as_percent_of_their_mean_size": null}, "ωB97M-V against r²SCAN+rVV10": {"on_each_member's_sign": {"agree": 2, "disagree": 0}, "on_each_pair's_order": {"agree": 0, "disagree": 0, "too_close_to_tell": 1}, "mean_difference": 0.005, "mean_absolute_difference_as_percent_of_the_mean_size": 2.9, "mean_absolute_difference_in_changes_between_members_as_percent_of_their_mean_size": null}, "RPBE against r²SCAN+rVV10": {"on_each_member's_sign": {"agree": 0, "disagree": 2}, "on_each_pair's_order": {"agree": 0, "disagree": 0, "too_close_to_tell": 1}, "mean_difference": 0.265, "mean_absolute_difference_as_percent_of_the_mean_size": 155.9, "mean_absolute_difference_in_changes_between_members_as_percent_of_their_mean_size": null}}}, {"quantity": "the reaction energy, in eV", "methods_and_checks": [{"for": ["Cl₂"], "about": "Plane-wave PAW DFT on slabs in the DFT code, with no zero-point terms. A learned potential proposed the structures, r²SCAN+rVV10 converged them, and any other method is a single point on those. Where 17 saddles from the same search were set against experiments, mostly for small molecules on silicon and metals, r²SCAN+rVV10's energy from the gas was off by 0.38 eV on average (70% of their mean size), and too low in 16. Against seven measured activation energies of eliminations from silanes, halodisilanes and germanes in the gas, r²SCAN+rVV10 with zero-point terms was off by 0.18 eV on average (8%), and missed our mark on the changes between like reactions (0.28 eV off, or about 100% of their mean size). On those molecules ωB97M-V (7%) and CCSD(T) (5%) met our marks. The highest step of one atom's removal didn't predict the measured activation energies of eight whole etches of Si and SiO₂, and missed our mark. Three of those, all by halogens or their atoms, had a stage for which no path to a stable product was found, and the other five were off by 0.8 eV on average (about 80%). RPBE has no dispersion term, so can put a state that dispersion binds, as it does a large adsorbed molecule, far too high. The methods' agreement is therefore also counted without it."}, {"for": ["HCl"], "about": "Plane-wave PAW DFT on slabs in the DFT code, with no zero-point terms. A learned potential proposed the structures, r²SCAN+rVV10 converged them, and any other method is a single point on those. Where 17 saddles from the same search were set against experiments, mostly for small molecules on silicon and metals, r²SCAN+rVV10's energy from the gas was off by 0.38 eV on average (70% of their mean size), and too low in 16. Against seven measured activation energies of eliminations from silanes, halodisilanes and germanes in the gas, r²SCAN+rVV10 with zero-point terms was off by 0.18 eV on average (8%), and missed our mark on the changes between like reactions (0.28 eV off, or about 100% of their mean size). On those molecules ωB97M-V (7%) and CCSD(T) (5%) met our marks. The highest step of one atom's removal didn't predict the measured activation energies of eight whole etches of Si and SiO₂, and missed our mark. Three of those, all by halogens or their atoms, had a stage for which no path to a stable product was found, and the other five were off by 0.8 eV on average (about 80%). RPBE has no dispersion term, so can put a state that dispersion binds, as it does a large adsorbed molecule, far too high. The methods' agreement is therefore also counted without it. A value “on a cluster” is a hybrid's on the slab, corrected to the named method on a cluster that is cut from it, and so isn't independent of that hybrid's."}], "members": [{"member": "Cl₂", "note": "Its own record lists a doubt. A search for the etchant's first reaction there has a record of its own.", "r²SCAN+rVV10": -1.58, "HSE06-D3(BJ)": -1.46, "rev-vdW-DF2": -1.42, "RPBE": -0.05, "ωB97M-V": -1.74}, {"member": "HCl", "r²SCAN+rVV10": 0.13, "CCSD(T) on a cluster": 0.15, "HSE06-D3(BJ)": 0.21, "rev-vdW-DF2": 0.17, "RPBE": 0.96, "ωB97M-V": 0.03}], "agreement": {"margin": 0.03, "all methods but RPBE and CCSD(T) on a cluster": {"on_each_member's_sign": {"agree": 1, "disagree": 0, "too_close_to_tell": 1}, "on_each_pair's_order": {"agree": 1, "disagree": 0}}, "all methods": {"on_each_member's_sign": {"agree": 1, "disagree": 0, "too_close_to_tell": 1}, "on_each_pair's_order": {"agree": 1, "disagree": 0}}, "HSE06-D3(BJ) against r²SCAN+rVV10": {"on_each_member's_sign": {"agree": 2, "disagree": 0}, "on_each_pair's_order": {"agree": 1, "disagree": 0}, "mean_difference": 0.1, "mean_absolute_difference_as_percent_of_the_mean_size": 11.7, "mean_absolute_difference_in_changes_between_members_as_percent_of_their_mean_size": 2.3}, "rev-vdW-DF2 against r²SCAN+rVV10": {"on_each_member's_sign": {"agree": 2, "disagree": 0}, "on_each_pair's_order": {"agree": 1, "disagree": 0}, "mean_difference": 0.1, "mean_absolute_difference_as_percent_of_the_mean_size": 11.7, "mean_absolute_difference_in_changes_between_members_as_percent_of_their_mean_size": 7.0}, "ωB97M-V against r²SCAN+rVV10": {"on_each_member's_sign": {"agree": 1, "disagree": 0, "too_close_to_tell": 1}, "on_each_pair's_order": {"agree": 1, "disagree": 0}, "mean_difference": -0.13, "mean_absolute_difference_as_percent_of_the_mean_size": 15.2, "mean_absolute_difference_in_changes_between_members_as_percent_of_their_mean_size": 3.5}, "RPBE against r²SCAN+rVV10": {"on_each_member's_sign": {"agree": 2, "disagree": 0}, "on_each_pair's_order": {"agree": 1, "disagree": 0}, "mean_difference": 1.18, "mean_absolute_difference_as_percent_of_the_mean_size": 138.0, "mean_absolute_difference_in_changes_between_members_as_percent_of_their_mean_size": 40.9}}}]}